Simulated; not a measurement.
{"series": "Ions by the loss of NH2 from Y(NH2)ₙ, in the gas", "what_changes": "the number of NH2 ligands, n", "about": "These values are gathered from the members' own records, and the series may have further members that aren't given here. A pair of members is compared in the methods that have both. The methods disagree on it if two put it in opposite orders, each by more than any stated margin, and it's otherwise too close to tell if one is within that margin. Signs are counted likewise. A percentage is null where the mean size is within the margin. Agreement between methods doesn't show that they're right.", "quantities": [{"quantity": "the threshold at 0 K of dissociative attachment, with the electron on what is lost, in eV", "methods_and_checks": ["A threshold is the least energy that an electron has to bring for the parts at rest, with no barrier or resonance calculated, and a negative one means that the step gives out energy. Single points in PySCF, in a triple-zeta basis with diffuse functions (quadruple zeta for CCSD(T)), on ωB97X-D3(BJ) structures, with a shared spin–orbit shift and, unless the value is vertical, zero-point energy. A member may never have been made. Each ion has the lowest form that any start reached. Other isomers weren't searched for, and may lie lower. Thresholds of attachment aren't checked against measurements."], "members": [{"member": "e⁻ + Y(NH2) → Y + NH2⁻", "note": "One determinant may give only part of the spin–orbit lowering of the free Y, so thresholds that produce it may be too high.", "ωB97M-V": 3.57, "PBE0-D3(BJ)": 3.6, "r²SCAN-D4": 3.38, "B2GP-PLYP-D3(BJ)": 3.67, "CCSD(T)": 3.64}, {"member": "e⁻ + Y(NH2)2 → Y(NH2) + NH2⁻", "ωB97M-V": 2.91, "PBE0-D3(BJ)": 3.22, "r²SCAN-D4": 3.38, "B2GP-PLYP-D3(BJ)": 3.0, "CCSD(T)": 2.83}, {"member": "e⁻ + Y(NH2)3 → Y(NH2)2 + NH2⁻", "ωB97M-V": 3.58, "PBE0-D3(BJ)": 3.48, "r²SCAN-D4": 3.46, "B2GP-PLYP-D3(BJ)": 3.48, "CCSD(T)": 3.46}], "agreement": {"margin": 0.05, "all methods": {"on_each_member's_sign": {"agree": 3, "disagree": 0}, "on_each_pair's_order": {"agree": 1, "disagree": 1, "too_close_to_tell": 1}}, "PBE0-D3(BJ) against ωB97M-V": {"on_each_member's_sign": {"agree": 3, "disagree": 0}, "on_each_pair's_order": {"agree": 2, "disagree": 0, "too_close_to_tell": 1}, "mean_difference": 0.08, "mean_absolute_difference_as_percent_of_the_mean_size": 4.4, "mean_absolute_difference_in_changes_between_members_as_percent_of_their_mean_size": 61.2}, "r²SCAN-D4 against ωB97M-V": {"on_each_member's_sign": {"agree": 3, "disagree": 0}, "on_each_pair's_order": {"agree": 1, "disagree": 0, "too_close_to_tell": 2}, "mean_difference": 0.0533, "mean_absolute_difference_as_percent_of_the_mean_size": 7.8, "mean_absolute_difference_in_changes_between_members_as_percent_of_their_mean_size": 98.5}, "B2GP-PLYP-D3(BJ) against ωB97M-V": {"on_each_member's_sign": {"agree": 3, "disagree": 0}, "on_each_pair's_order": {"agree": 2, "disagree": 0, "too_close_to_tell": 1}, "mean_difference": 0.03, "mean_absolute_difference_as_percent_of_the_mean_size": 2.9, "mean_absolute_difference_in_changes_between_members_as_percent_of_their_mean_size": 29.9}, "CCSD(T) against ωB97M-V": {"on_each_member's_sign": {"agree": 3, "disagree": 0}, "on_each_pair's_order": {"agree": 2, "disagree": 0, "too_close_to_tell": 1}, "mean_difference": -0.0433, "mean_absolute_difference_as_percent_of_the_mean_size": 2.7, "mean_absolute_difference_in_changes_between_members_as_percent_of_their_mean_size": 28.4}}}, {"quantity": "the threshold at 0 K of dissociative ionisation, in eV", "methods_and_checks": ["A threshold is the least energy that an electron has to bring for the parts at rest, with no barrier or resonance calculated, and a negative one means that the step gives out energy. Single points in PySCF, in a triple-zeta basis with diffuse functions (quadruple zeta for CCSD(T)), on ωB97X-D3(BJ) structures, with a shared spin–orbit shift and, unless the value is vertical, zero-point energy. A member may never have been made. Each ion has the lowest form that any start reached. Other isomers weren't searched for, and may lie lower. The check that follows covers only the members that are marked as within it. On 16 measured thresholds of dissociative ionisation (of halomethanes, three hydrides and three carbonyls), ωB97M-V is off by a mean of 0.25 eV (2.1%), which passes the limit of 3% that was set beforehand, as do its trends."], "members": [{"member": "e⁻ + Y(NH2) → Y⁺ + NH2 + 2 e⁻", "note": "The methods disagree on the spin of Y⁺: the triplet is lower in PBE0-D3(BJ) and r²SCAN-D4, by up to 0.10 eV. The relaxed Y⁺ is taken as the singlet in every method. In ωB97M-V, Y⁺ is a mixture of spins (⟨S²⟩ is 0.51, against 0.00 for a pure singlet), and no energy is corrected for that.", "ωB97M-V": 10.41, "PBE0-D3(BJ)": 10.39, "r²SCAN-D4": 10.08, "B2GP-PLYP-D3(BJ)": 10.44, "CCSD(T)": 10.47}, {"member": "e⁻ + Y(NH2)2 → Y(NH2)⁺ + NH2 + 2 e⁻", "ωB97M-V": 9.66, "PBE0-D3(BJ)": 9.64, "r²SCAN-D4": 9.55, "B2GP-PLYP-D3(BJ)": 9.66, "CCSD(T)": 9.72}, {"member": "e⁻ + Y(NH2)3 → Y(NH2)2⁺ + NH2 + 2 e⁻", "ωB97M-V": 9.66, "PBE0-D3(BJ)": 9.49, "r²SCAN-D4": 9.39, "B2GP-PLYP-D3(BJ)": 9.64, "CCSD(T)": 9.73}], "agreement": {"margin": 0.05, "all methods": {"on_each_member's_sign": {"agree": 3, "disagree": 0}, "on_each_pair's_order": {"agree": 2, "disagree": 0, "too_close_to_tell": 1}}, "PBE0-D3(BJ) against ωB97M-V": {"on_each_member's_sign": {"agree": 3, "disagree": 0}, "on_each_pair's_order": {"agree": 2, "disagree": 0, "too_close_to_tell": 1}, "mean_difference": -0.07, "mean_absolute_difference_as_percent_of_the_mean_size": 0.7, "mean_absolute_difference_in_changes_between_members_as_percent_of_their_mean_size": 20.0}, "r²SCAN-D4 against ωB97M-V": {"on_each_member's_sign": {"agree": 3, "disagree": 0}, "on_each_pair's_order": {"agree": 2, "disagree": 0, "too_close_to_tell": 1}, "mean_difference": -0.237, "mean_absolute_difference_as_percent_of_the_mean_size": 2.4, "mean_absolute_difference_in_changes_between_members_as_percent_of_their_mean_size": 29.3}, "B2GP-PLYP-D3(BJ) against ωB97M-V": {"on_each_member's_sign": {"agree": 3, "disagree": 0}, "on_each_pair's_order": {"agree": 2, "disagree": 0, "too_close_to_tell": 1}, "mean_difference": 0.00333, "mean_absolute_difference_as_percent_of_the_mean_size": 0.2, "mean_absolute_difference_in_changes_between_members_as_percent_of_their_mean_size": 6.7}, "CCSD(T) against ωB97M-V": {"on_each_member's_sign": {"agree": 3, "disagree": 0}, "on_each_pair's_order": {"agree": 2, "disagree": 0, "too_close_to_tell": 1}, "mean_difference": 0.0633, "mean_absolute_difference_as_percent_of_the_mean_size": 0.6, "mean_absolute_difference_in_changes_between_members_as_percent_of_their_mean_size": 1.3}}}]}